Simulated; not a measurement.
{"formula": "Pd4PtSn10", "space_group": "R-3m", "property": "optical response and colour of a metal", "method": {"name": "r²SCAN", "program": "dft", "known_error": "In our tests on 21 metals, its reflectance near 633 nm missed the measured one by 4 percentage points in the median, but by 19 to 28 in copper, TiN and AuAl₂, and in an earlier test by 38 in VN."}, "notes": ["The spectrum is that of independent particles, without local fields or spin–orbit coupling. The free electrons' damping isn't calculated, but taken as 0.1 eV. The transitions between bands are smeared by 0.1 eV, and their lifetimes, which would smooth peaks and dips, are left out.", "A reflectance is a flat surface's at normal incidence, and the colour is that of its mirror reflection in daylight. They and ε are means over polarisations. The film is free-standing and has that mean ε, and the sunlight is AM1.5G. The sphere is far smaller than the wavelength, and a value for a range is a mean over photon energy.", "The lowest plasmon is taken as the first energy at which ε₁ rises through zero with an ε₂ under 2, or under 5 if that zero is sharp. The strongest peak of energy loss can lie far higher. Over 8 eV ε₁ often grazes zero, so the plasmon can be many eV wide, and another zero could have counted. Its energy hasn't been tested against measurement."], "structure": {"cell": {"a": 4.574, "c": 56.31}, "sites": [["Pd", "6c", 0, 0, 0.1999], ["Pd", "6c", 0, 0, 0.3996], ["Pt", "3a", 0, 0, 0], ["Sn", "6c", 0, 0, 0.0501], ["Sn", "6c", 0, 0, 0.1501], ["Sn", "6c", 0, 0, 0.2498], ["Sn", "6c", 0, 0, 0.3502], ["Sn", "6c", 0, 0, 0.4498]], "relaxed_in": "r²SCAN", "starting_structure": "a guess, made by putting other elements into another crystal's structure, and relaxing or resizing it with learned potentials"}, "values": {"unscreened_plasma_energy_of_free_electrons_eV": 5.95, "least_unscreened_plasma_energy_over_polarisations_eV": 5.59, "polarisation_of_plasmon_and_onset": "none, as they are those of the mean ε", "lowest_plasmon_eV": 13.35, "interband_onset_eV": null, "reflectance_percent": {"450 nm": 63, "550 nm": 67, "633 nm": 63, "650 nm": 62}, "permittivity_at_633_nm": {"ε1": -4.3, "ε2": 32}, "interband_ε2": {"0.5 eV": 47, "0.75 eV": 31, "1 eV": 20, "1.25 eV": 17, "1.5 eV": 22, "2 eV": 31, "3 eV": 12, "5 eV": 6.9}, "plasmonic_quality_−ε1/ε2_at_633_nm": 0.14, "colour_CIELAB": {"L*": 85, "a*": -3, "b*": 2, "C*": 4}, "sunlight_absorbed_by_an_opaque_piece_percent": 34, "daylight_through_a_10_nm_film_percent": 16, "width_of_hyperbolic_range_eV": 0.0, "absorption_of_a_small_sphere_in_water_um2_per_um3": {"400 to 700 nm": 14, "700 to 1350 nm": 5.4}, "mean_interband_ε2_from_800_to_2500_nm": 25}, "ground_state": {"method": "r²SCAN", "program": "dft", "energy_above_hull_meV_per_atom": 0, "magnetic_order": "none"}, "notes_on_the_results": {"notes": ["The free electrons' plasma energy is 5.95 eV (6.1 across c and 5.6 along c). The mean ε₁ first rises through zero at 1.46 eV, but with an ε₂ of 22 that is too damped to count as a plasmon. The lowest zero that is sharp, or has little loss, is the plasmon at 13.35 eV.", "Up to 8 eV, the mean ε₂ of the transitions between bands has local peaks of 31 at 2.0 eV and 9.0 at 5.6 eV. It is already over 1 at 0.3 eV, the lowest energy that is looked at, so no onset is given. A clear window, in which it stays under 1 just above the plasmon, is looked for only where the plasmon lies under 5 eV.", "The absorption of a small sphere of it in water has no strong, clear peak between 0.5 and 5 eV, but rises to 72 μm² per μm³ by 5 eV. The sphere's plasmon needs ε₁ near −3.5 and a small ε₂."]}, "run_times": {"this_property": ["r²SCAN single point with independent-particle optics (15 atoms, 200 k-points, 238 bands, k·p interpolation between the k-points): 4.2 min on 4 vCPUs (AMD EPYC)."]}}